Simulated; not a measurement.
{"title": "Infrared bands before and after a step. Cl* + H* → HCl(g), at neighbouring atoms of two dimers in one row (Si–Cl and Si–H) on Si₀.₂₅Ge₀.₇₅(001)-2×1", "sort": "recombinative desorption", "process": "epitaxy on Si₀.₂₅Ge₀.₇₅ from the vapour, or its doping, pretreatment or contamination", "equation": "Cl* + H* → HCl(g)", "surface": "Si₀.₂₅Ge₀.₇₅(001)-2×1: rows of dimers, eight to a cell. It is clean but for the reacting site. The site is neighbouring atoms of two dimers in one row (Si and Si), of which the first bears Cl and the second H. In the equation, * marks a group on the surface.", "series": [{"series": "recombinative desorption, as the crystal changes (reaction: Cl* + H* → HCl(g); face: (001)-2×1; cover of the other sites: none; site: neighbouring atoms of two dimers in one row)", "what_changes": "the crystal", "here": "Si₀.₂₅Ge₀.₇₅, at neighbouring atoms of two dimers in one row (Si–Cl and Si–H)"}, {"series": "recombinative desorption, as the reaction changes (crystal: Si₀.₂₅Ge₀.₇₅; face: (001)-2×1; cover of the other sites: none; site: neighbouring atoms of two dimers in one row)", "what_changes": "the reaction", "here": "Cl* + H* → HCl(g), at neighbouring atoms of two dimers in one row (Si–Cl and Si–H)"}, {"series": "recombinative desorption, as the site changes (reaction: Cl* + H* → HCl(g); crystal: Si₀.₂₅Ge₀.₇₅; face: (001)-2×1; cover of the other sites: none)", "what_changes": "the site", "here": "at neighbouring atoms of two dimers in one row (Si–Cl and Si–H)"}, {"series": "recombinative desorption, as the cover of the other sites changes (reaction: Cl* + H* → HCl(g); crystal: Si₀.₂₅Ge₀.₇₅; face: (001)-2×1; at neighbouring atoms of two dimers in one row (Si–Cl and Si–H))", "what_changes": "the cover of the other sites", "here": "none"}, {"series": "recombinative desorption, as the strain changes (reaction: Cl* + H* → HCl(g); crystal: Si₀.₂₅Ge₀.₇₅; face: (001)-2×1; cover of the other sites: none; at neighbouring atoms of two dimers in one row (Si–Cl and Si–H))", "what_changes": "the strain", "here": "none"}], "method": {"structures": "The slab has 7 atomic layers, and was built at the weighted mean of the r²SCAN+rVV10 lattice constants of Si and Ge. Its atoms are in one fixed random arrangement, apart from the site's, and other arrangements would give other values. Its lowest two layers are held, as is the underside's ending of H. The top's reconstruction and cover were chosen, and weren't tested against others. A learned potential (or in a few steps a rule) proposed the step's product, and r²SCAN+rVV10 in our DFT code relaxed it and the surface before the step. Lower forms may exist. The periodic cell is 15.84 by 15.84 Å at 90°, with about 10 Å of vacuum along z. For this record each method relaxed all but the 64 held atoms again, in that same cell, by our quasi-Newton optimiser on VASP's forces, to 0.015 eV/Å unless a doubt says otherwise.", "dft": "Plane-wave PAW DFT in VASP 6.6.1, with a cutoff of 520 eV, the single k-point (0.25, 0.25), Gaussian smearing of 0.02 eV, a dipole correction, and no spin unless a note says so. The slab's Ge has no semicore shells, but for some or all of the atoms that move. A value is r²SCAN+rVV10's unless it names another method.", "vibrations": "Each method's force constants are from central differences of its forces, at ±0.03 Å, or ±0.015 Å for an H on C, N, O, F or another H. Only the atoms whose positions are listed move: the added and the reacting groups, some other groups whose bond to H the step stretches, shortens or turns, and some of the atoms that hold them. The others are held in place, and atoms that a translation of the slab relates share their constants.", "bands": "A band gathers nearby modes with one assignment, and gives their summed intensity and their mean wavenumber, weighted by the intensities of r²SCAN+rVV10's modes. Another method's modes, and those with every moving H replaced by D, are matched by overlap, and left out where that is poor. Modes under 300 cm⁻¹ aren't given, nor the slab's own, nor most that are dark because like groups move out of phase. A band's coupling is the kinetic energy that the held neighbours would have as free masses, as a share of its own. It's stated from 4%, where the band is less sure, and the band is left out from 8%, or from 30% for a ligand's own motion. Some that are given still lie among the slab's own phonons, and would mix with them.", "assignments": "Our code makes the assignments, by each bond's share of the potential energy and the bends' kinetic energies. Shares are rough for bends, and for bonds in a ring or a bridge, so a name with a share under half is unsure too. “On” lists a group's bonded neighbours, and a dash says nothing of a bond's order. A force constant is the Cartesian one between the bond's two atoms, along the bond, and not a valence one.", "intensities": "An intensity is the usual double-harmonic one, per mole of cells, for only the named directions of the field. The normal one is from the slope of the whole cell's dipole, so it includes the slab's screening, and is that for a field in the vacuum. That slope is found from the forces in fields of ±0.1 V/Å. The in-plane one sums both directions, from PBEsol's Born charges by perturbation theory, with no dipole correction. These are rough on so few k-points, and what their sum misses zero by is taken off the slab's own heavy atoms. ", "anharmonicity": "“With anharmonicity” is an estimate for stretches of H, which takes each bond as a Morse oscillator whose exponent is from DFT's forces at ±0.06 Å, with one exponent for all of a carbon's H. It's rough for hydrogen-bonded groups."}, "known_errors": ["Against 31 measured bands of groups on semiconductors, r²SCAN+rVV10's wavenumbers (with anharmonicity for stretches of H, and otherwise harmonic) are a median 0.6% off, or 12 cm⁻¹, with 12 too high. 30 are within 6%, and the worst is 7% off. Of 23 differences of 20 cm⁻¹ or more between like bands, 23 have the right sign, and their median error is 30%. That passed our marks, which were a median of 2.5%, nine in ten within 6%, four signs in five, and differences to 50%.", "Intensities weren't checked on surfaces. In 21 measured bands of 8 small gases, r²SCAN+rVV10's are a median 18% off, and lie between 0.7 and 1.6 times the measured ones, which are themselves unsure by 10 to 20%.", "On 10 structures, letting one more shell of atoms move moved the bands above 1200 cm⁻¹ by a median of under 0.1% (at most 0.9%), and moved or split the lower ones by a median 0.7% (at most 7.4%). The former's intensities of over 10 km/mol changed by a median of under 1% (at most 87%).", "On 10 structures, a cutoff of 800 eV with finer grids (or on a metal a finer k-mesh and semicore shells) moved the bands above 1200 cm⁻¹ by a median 0.4% (at most 0.9%), and moved or split the lower ones by a median 0.2% (at most 2.1%). The former's intensities of over 10 km/mol changed by a median 3% (at most 25%).", "Wavenumbers are unscaled, and are for this one structure at rest, with its periodic images moving in phase. Overtones, Fermi resonances, line widths, temperature, other conformers and sites, and coupling to groups that are held are all left out."], "before_the_step": {"moving_atoms": "Si₂HCl", "modes_given": "4 of 12", "bands": [{"assignment": "Si–H stretch of SiH on two Ge and Si", "at": "Si15", "modes": 1, "harmonic_per_cm": {"r²SCAN+rVV10": 2171, "rev-vdW-DF2": 2089, "PBEsol": 2103}, "with_anharmonicity_per_cm": 2091, "harmonic_with_D_per_cm": 1562, "normal_intensity_km_per_mol": {"r²SCAN+rVV10": 12, "rev-vdW-DF2": 12, "PBEsol": 9.5}, "in_plane_intensity_km_per_mol": {"PBEsol": 5.6}, "bond_Å": {"r²SCAN+rVV10": 1.49, "rev-vdW-DF2": 1.503, "PBEsol": 1.505}, "force_constant_eV_per_Å2": 16.4}, {"assignment": "bend of SiH on two Ge and Si", "at": "Si15", "modes": 1, "harmonic_per_cm": {"r²SCAN+rVV10": 613, "rev-vdW-DF2": 579, "PBEsol": 576}, "harmonic_with_D_per_cm": 452, "normal_intensity_km_per_mol": {"r²SCAN+rVV10": 0.0, "rev-vdW-DF2": 0.0, "PBEsol": 0.0}, "in_plane_intensity_km_per_mol": {"PBEsol": 760}}, {"assignment": "bend of SiH on two Ge and Si", "at": "Si15", "modes": 1, "harmonic_per_cm": {"r²SCAN+rVV10": 572, "rev-vdW-DF2": 530, "PBEsol": 534}, "harmonic_with_D_per_cm": 424, "normal_intensity_km_per_mol": {"r²SCAN+rVV10": 0.0, "rev-vdW-DF2": 0.0, "PBEsol": 0.0}, "in_plane_intensity_km_per_mol": {"PBEsol": 80}}, {"assignment": "Si–Cl stretch of Cl on Si", "at": "Cl146", "modes": 1, "harmonic_per_cm": {"r²SCAN+rVV10": 501, "rev-vdW-DF2": 470, "PBEsol": 490}, "harmonic_with_D_per_cm": 501, "normal_intensity_km_per_mol": {"r²SCAN+rVV10": 25, "rev-vdW-DF2": 22, "PBEsol": 24}, "in_plane_intensity_km_per_mol": {"PBEsol": 24}, "bond_Å": {"r²SCAN+rVV10": 2.092, "rev-vdW-DF2": 2.118, "PBEsol": 2.1}, "force_constant_eV_per_Å2": 12.6}], "agreement": "rev-vdW-DF2's wavenumbers lie a mean 5.7% below r²SCAN+rVV10's, and it agrees on the order of 3 of 3 pairs of bands 20 to 200 cm⁻¹ apart. PBEsol's wavenumbers lie a mean 4.5% below r²SCAN+rVV10's, and it agrees on the order of 3 of 3 pairs of bands 20 to 200 cm⁻¹ apart.", "positions_Å": "Si11 8.74 7.96 14.05; Si15 8.65 11.95 13.90; H145 8.30 12.00 15.35; Cl146 7.81 8.06 15.91"}, "difference_spectrum": {"about": "r²SCAN+rVV10's harmonic spectrum of the moving groups alone, after the step less before, for a field along the normal, with Gaussian lines 20 cm⁻¹ wide at half height. These are its largest peaks above 950 cm⁻¹ that come from the bands given, each as the km/mol of one line of the same height. A band that only shifts makes a loss beside a gain, though one of the two can be too low or too weak to be listed. Gases aren't included. Nor are any groups that were held, whose intensities can change by as much or more, as an adsorbate screens or turns them.", "peaks": [{"per_cm": 2171, "loss": 12, "mostly": "Si–H stretch of SiH on two Ge and Si"}]}, "notes": ["No bands were calculated after the step, where the reacting site has only bare atoms."], "run_times": ["r²SCAN+rVV10 relaxation in VASP, after a rough warm-up in PBEsol (146 atoms): 1,165 s on 32 vCPUs (Intel Xeon).", "r²SCAN+rVV10 force constants and dipole derivatives by finite differences in VASP, after a rough warm-up in PBEsol (146 atoms): 12,518 s on 32 vCPUs (AMD EPYC).", "r²SCAN+rVV10 forces in two fields along the normal in VASP, after a rough warm-up in PBEsol (146 atoms): 1,599 s on 32 vCPUs (AMD EPYC).", "rev-vdW-DF2 relaxation in VASP, after a rough warm-up in PBEsol (146 atoms): 3,467 s on 16 vCPUs (AMD EPYC).", "rev-vdW-DF2 force constants and dipole derivatives by finite differences in VASP, after a rough warm-up in PBEsol (146 atoms): 8,418 s on 16 vCPUs (AMD EPYC).", "rev-vdW-DF2 forces in two fields along the normal in VASP, after a rough warm-up in PBEsol (146 atoms): 1,340 s on 16 vCPUs (AMD EPYC).", "PBEsol relaxation in VASP, after a rough warm-up in PBEsol (146 atoms): 1,050 s on 16 vCPUs (AMD EPYC).", "PBEsol force constants and dipole derivatives by finite differences in VASP, after a rough warm-up in PBEsol (146 atoms): 3,755 s on 16 vCPUs (AMD EPYC).", "PBEsol Born charges by perturbation theory in VASP, after a rough warm-up in PBEsol (146 atoms): 2,344 s on 16 vCPUs (AMD EPYC).", "PBEsol forces in two fields along the normal in VASP, after a rough warm-up in PBEsol (146 atoms): 673 s on 16 vCPUs (AMD EPYC)."]}